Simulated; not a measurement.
{"material": "amorphous Zn₁O₀.₇₃N₀.₁₈ on 4H-SiC", "family": "amorphous insulators on GaN and silicon carbide", "design": {"channel": "4H-SiC", "host": "Zn", "guest": null, "share": 0.3, "nitrogen": 0.2}, "what": "one periodic stack of amorphous Zn₁O₀.₇₃N₀.₁₈ and 4H-SiC(0001), with two interfaces", "formula": "Zn73C120H24N16O61Si120", "method": "Quenched from the melt with the learned potential PET-MAD, and partly relaxed in r²SCAN with the channel's inner planes held. The barriers use this stack's line-up, HSE06 edges for the channel, and dielectric-dependent PBE0 edges for the vibrating glass. The channel is two mirrored halves, whose backs are capped with hydrogen and face each other across a gap.", "check_against_measurements": {"summary": "Barriers for holes were compared with 18 photoemission values from three groups, mostly of simple oxides on GaN. A change of insulator within one group's values was 0.63 eV off, against 1.03 eV for predicting no change, but among the metal oxides alone it was hardly better than predicting no change. Barriers for electrons failed the same check (1.6 eV off, no better than no change), and oxynitrides, the interface's own dipole and the other properties are unchecked.", "properties": {"barrier for holes": {"bar": "missed, with an error in a change of 0.63 eV, where 0.5 was allowed and predicting no change gives 1.03", "least_change_taken_as_resolved": "0.65 eV"}}, "failed": {"barrier for electrons": "an error in a change of 1.63 eV, against a bar of 0.50 and 1.60 for predicting no change"}}, "known_limit": "Against 12 measured cases on GaN and SiC, ten of this method's conduction edges were within about 0.8 eV, as often high as low. MgO's was about 3 eV too low, and that of an oxide of Al and Ti 1.5 eV too high. So a change in the barrier for electrons between insulators was no better than predicting none.", "caveats": ["By our own rule, a cell is partly crystallised if its cations' strongest Bragg peak is over half a perfect crystal's. Glassy ones have 0.15 to 0.4 of it, and some lie between.", "The hybrid's gaps of these glasses can miss those of real films by about 2 eV either way. Silica's is 9.9 eV against a measured 8.9 (Afanas'ev and Stesmans, 2000), and MgO's barriers on GaN are 2.3 eV for holes and 0.1 for electrons, against a measured 1.2 and 2.8 (Supardan and colleagues, 2019)."], "quench_ps": 14.4, "partly_crystallised": false, "strongest_bragg_peak_of_the_cations": 0.278, "barriers_ev": {"electrons": -2.457, "holes": 1.479}, "r2scan_gap_at_one_k_point_ev": 0.63, "largest_force_left_ev_angstrom": 0.057, "structure_from_learned_potential": {"lattice_angstrom": [[9.228, 5.328, 0.0], [-9.228, 5.328, 0.0], [0.0, 0.0, 49.981]], "sites_fractional": [["Si", 0.0016, 0.5043, 0.5477], ["Si", 0.1652, 0.836, 0.5486], ["Si", 0.9924, 0.9978, 0.5507], ["Si", 0.163, 0.3331, 0.5486], ["Si", 0.3323, 0.6718, 0.5479], ["Si", 0.3325, 0.1691, 0.5485], ["Si", 0.497, 0.4989, 0.5476], ["Si", 0.6631, 0.835, 0.5486], ["Si", 0.4987, 0.0033, 0.5483], ["Si", 0.6706, 0.3407, 0.5475], ["Si", 0.8319, 0.6703, 0.5468], ["Si", 0.8297, 0.1691, 0.5494], ["C", 0.1667, 0.6705, 0.5353], ["C", 0.3317, 0.0025, 0.5358], ["C", 0.163, 0.1662, 0.5368], ["C", 0.3305, 0.501, 0.5363], ["C", 0.4988, 0.8363, 0.5355], ["C", 0.4999, 0.3348, 0.5356], ["C", 0.6627, 0.6674, 0.5355], ["C", 0.8301, 0.0014, 0.5363], ["C", 0.6653, 0.1705, 0.5358], ["C", 0.8355, 0.5048, 0.5349], ["C", 0.9992, 0.8366, 0.5359], ["C", 0.9989, 0.3349, 0.536], ["Si", 0.1667, 0.6675, 0.4978], ["Si", 0.3329, 0.0004, 0.4981], ["Si", 0.1654, 0.1661, 0.4985], ["Si", 0.3326, 0.5, 0.4981], ["Si", 0.5, 0.834, 0.498], ["Si", 0.4999, 0.3333, 0.4978], ["Si", 0.6659, 0.6669, 0.4978], ["Si", 0.833, 0.0003, 0.4985], ["Si", 0.6665, 0.1671, 0.4981], ["Si", 0.8339, 0.5007, 0.4976], ["Si", 0.0002, 0.8345, 0.4982], ["Si", 0.9998, 0.3332, 0.4982], ["C", 0.1667, 0.5, 0.4854], ["C", 0.3333, 0.8333, 0.4854], ["C", 0.1667, 1.0, 0.4854], ["C", 0.3333, 0.3333, 0.4854], ["C", 0.5, 0.6667, 0.4854], ["C", 0.5, 0.1667, 0.4854], ["C", 0.6667, 0.5, 0.4854], ["C", 0.8333, 0.8333, 0.4854], ["C", 0.6667, 1.0, 0.4854], ["C", 0.8333, 0.3333, 0.4854], ["C", 0.0, 0.6667, 0.4854], ["C", 0.0, 0.1667, 0.4854], ["Si", 0.1667, 0.5, 0.4475], ["Si", 0.3333, 0.8333, 0.4475], ["Si", 0.1667, 1.0, 0.4475], ["Si", 0.3333, 0.3333, 0.4475], ["Si", 0.5, 0.6667, 0.4475], ["Si", 0.5, 0.1667, 0.4475], ["Si", 0.6667, 0.5, 0.4475], ["Si", 0.8333, 0.8333, 0.4475], ["Si", 0.6667, 1.0, 0.4475], ["Si", 0.8333, 0.3333, 0.4475], ["Si", 0.0, 0.6667, 0.4475], ["Si", 0.0, 0.1667, 0.4475], ["C", 0.1667, 0.6667, 0.4349], ["C", 0.3333, 0.0, 0.4349], ["C", 0.1667, 0.1667, 0.4349], ["C", 0.3333, 0.5, 0.4349], ["C", 0.5, 0.8333, 0.4349], ["C", 0.5, 0.3333, 0.4349], ["C", 0.6667, 0.6667, 0.4349], ["C", 0.8333, 0.0, 0.4349], ["C", 0.6667, 0.1667, 0.4349], ["C", 0.8333, 0.5, 0.4349], ["C", 0.0, 0.8333, 0.4349], ["C", 0.0, 0.3333, 0.4349], ["Si", 0.1667, 0.6667, 0.3972], ["Si", 0.3333, 0.0, 0.3972], ["Si", 0.1667, 0.1667, 0.3972], ["Si", 0.3333, 0.5, 0.3972], ["Si", 0.5, 0.8333, 0.3972], ["Si", 0.5, 0.3333, 0.3972], ["Si", 0.6667, 0.6667, 0.3972], ["Si", 0.8333, 0.0, 0.3972], ["Si", 0.6667, 0.1667, 0.3972], ["Si", 0.8333, 0.5, 0.3972], ["Si", 0.0, 0.8333, 0.3972], ["Si", 0.0, 0.3333, 0.3972], ["C", 1.0, 0.5, 0.3847], ["C", 0.1667, 0.8333, 0.3847], ["C", 0.0, 0.0, 0.3847], ["C", 0.1667, 0.3333, 0.3847], ["C", 0.3333, 0.6667, 0.3847], ["C", 0.3333, 0.1667, 0.3847], ["C", 0.5, 0.5, 0.3847], ["C", 0.6667, 0.8333, 0.3847], ["C", 0.5, 1.0, 0.3847], ["C", 0.6667, 0.3333, 0.3847], ["C", 0.8333, 0.6667, 0.3847], ["C", 0.8333, 0.1667, 0.3847], ["Si", 1.0, 0.5, 0.3468], ["Si", 0.1667, 0.8333, 0.3468], ["Si", 0.0, 0.0, 0.3468], ["Si", 0.1667, 0.3333, 0.3468], ["Si", 0.3333, 0.6667, 0.3468], ["Si", 0.3333, 0.1667, 0.3468], ["Si", 0.5, 0.5, 0.3468], ["Si", 0.6667, 0.8333, 0.3468], ["Si", 0.5, 1.0, 0.3468], ["Si", 0.6667, 0.3333, 0.3468], ["Si", 0.8333, 0.6667, 0.3468], ["Si", 0.8333, 0.1667, 0.3468], ["C", 0.1667, 0.6667, 0.3342], ["C", 0.3333, 0.0, 0.3342], ["C", 0.1667, 0.1667, 0.3342], ["C", 0.3333, 0.5, 0.3342], ["C", 0.5, 0.8333, 0.3342], ["C", 0.5, 0.3333, 0.3342], ["C", 0.6667, 0.6667, 0.3342], ["C", 0.8333, 0.0, 0.3342], ["C", 0.6667, 0.1667, 0.3342], ["C", 0.8333, 0.5, 0.3342], ["C", 0.0, 0.8333, 0.3342], ["C", 0.0, 0.3333, 0.3342], ["H", 0.1667, 0.6667, 0.3128], ["H", 0.3333, 0.0, 0.3128], ["H", 0.1667, 0.1667, 0.3128], ["H", 0.3333, 0.5, 0.3128], ["H", 0.5, 0.8333, 0.3128], ["H", 0.5, 0.3333, 0.3128], ["H", 0.6667, 0.6667, 0.3128], ["H", 0.8333, 0.0, 0.3128], ["H", 0.6667, 0.1667, 0.3128], ["H", 0.8333, 0.5, 0.3128], ["H", 0.0, 0.8333, 0.3128], ["H", 0.0, 0.3333, 0.3128], ["Si", 0.0029, 0.5042, 0.0003], ["Si", 0.1646, 0.8344, 1.0], ["Si", 0.9977, 1.0, 0.9988], ["Si", 0.1625, 0.3331, 0.001], ["Si", 0.3329, 0.669, 0.001], ["Si", 0.3333, 0.1711, 0.9997], ["Si", 0.4985, 0.5025, 0.0002], ["Si", 0.6664, 0.8359, 0.9999], ["Si", 0.4991, 0.0056, 0.9999], ["Si", 0.6681, 0.3364, 0.9978], ["Si", 0.8312, 0.6675, 0.0], ["Si", 0.833, 0.1673, 0.9999], ["C", 0.167, 0.67, 0.0131], ["C", 0.3316, 0.0029, 0.0122], ["C", 0.1647, 0.1662, 0.0122], ["C", 0.3315, 0.5008, 0.0131], ["C", 0.5002, 0.8375, 0.0125], ["C", 0.5012, 0.3355, 0.012], ["C", 0.6652, 0.6687, 0.0125], ["C", 0.8335, 0.0012, 0.0125], ["C", 0.6666, 0.1698, 0.012], ["C", 0.8334, 0.5015, 0.012], ["C", 0.9984, 0.8345, 0.0123], ["C", 0.9977, 0.3348, 0.0131], ["Si", 0.1665, 0.6672, 0.0505], ["Si", 0.3331, 0.0006, 0.0502], ["Si", 0.1662, 0.1662, 0.0501], ["Si", 0.3331, 0.5, 0.0505], ["Si", 0.5003, 0.8343, 0.0503], ["Si", 0.5006, 0.3336, 0.0499], ["Si", 0.6664, 0.667, 0.0503], ["Si", 0.8336, 0.0002, 0.0502], ["Si", 0.6667, 0.1676, 0.0499], ["Si", 0.833, 0.4998, 0.0499], ["Si", 0.9997, 0.8336, 0.0501], ["Si", 0.9994, 0.3335, 0.0505], ["C", 0.1667, 0.5, 0.0629], ["C", 0.3333, 0.8333, 0.0629], ["C", 0.1667, 1.0, 0.0629], ["C", 0.3333, 0.3333, 0.0629], ["C", 0.5, 0.6667, 0.0629], ["C", 0.5, 0.1667, 0.0629], ["C", 0.6667, 0.5, 0.0629], ["C", 0.8333, 0.8333, 0.0629], ["C", 0.6667, 1.0, 0.0629], ["C", 0.8333, 0.3333, 0.0629], ["C", 0.0, 0.6667, 0.0629], ["C", 0.0, 0.1667, 0.0629], ["Si", 0.1667, 0.5, 0.1008], ["Si", 0.3333, 0.8333, 0.1008], ["Si", 0.1667, 1.0, 0.1008], ["Si", 0.3333, 0.3333, 0.1008], ["Si", 0.5, 0.6667, 0.1008], ["Si", 0.5, 0.1667, 0.1008], ["Si", 0.6667, 0.5, 0.1008], ["Si", 0.8333, 0.8333, 0.1008], ["Si", 0.6667, 1.0, 0.1008], ["Si", 0.8333, 0.3333, 0.1008], ["Si", 0.0, 0.6667, 0.1008], ["Si", 0.0, 0.1667, 0.1008], ["C", 0.1667, 0.6667, 0.1134], ["C", 0.3333, 0.0, 0.1134], ["C", 0.1667, 0.1667, 0.1134], ["C", 0.3333, 0.5, 0.1134], ["C", 0.5, 0.8333, 0.1134], ["C", 0.5, 0.3333, 0.1134], ["C", 0.6667, 0.6667, 0.1134], ["C", 0.8333, 0.0, 0.1134], ["C", 0.6667, 0.1667, 0.1134], ["C", 0.8333, 0.5, 0.1134], ["C", 0.0, 0.8333, 0.1134], ["C", 0.0, 0.3333, 0.1134], ["Si", 0.1667, 0.6667, 0.1511], ["Si", 0.3333, 0.0, 0.1511], ["Si", 0.1667, 0.1667, 0.1511], ["Si", 0.3333, 0.5, 0.1511], ["Si", 0.5, 0.8333, 0.1511], ["Si", 0.5, 0.3333, 0.1511], ["Si", 0.6667, 0.6667, 0.1511], ["Si", 0.8333, 0.0, 0.1511], ["Si", 0.6667, 0.1667, 0.1511], ["Si", 0.8333, 0.5, 0.1511], ["Si", 0.0, 0.8333, 0.1511], ["Si", 0.0, 0.3333, 0.1511], ["C", 1.0, 0.5, 0.1636], ["C", 0.1667, 0.8333, 0.1636], ["C", 0.0, 0.0, 0.1636], ["C", 0.1667, 0.3333, 0.1636], ["C", 0.3333, 0.6667, 0.1636], ["C", 0.3333, 0.1667, 0.1636], ["C", 0.5, 0.5, 0.1636], ["C", 0.6667, 0.8333, 0.1636], ["C", 0.5, 1.0, 0.1636], ["C", 0.6667, 0.3333, 0.1636], ["C", 0.8333, 0.6667, 0.1636], ["C", 0.8333, 0.1667, 0.1636], ["Si", 1.0, 0.5, 0.2015], ["Si", 0.1667, 0.8333, 0.2015], ["Si", 0.0, 0.0, 0.2015], ["Si", 0.1667, 0.3333, 0.2015], ["Si", 0.3333, 0.6667, 0.2015], ["Si", 0.3333, 0.1667, 0.2015], ["Si", 0.5, 0.5, 0.2015], ["Si", 0.6667, 0.8333, 0.2015], ["Si", 0.5, 1.0, 0.2015], ["Si", 0.6667, 0.3333, 0.2015], ["Si", 0.8333, 0.6667, 0.2015], ["Si", 0.8333, 0.1667, 0.2015], ["C", 0.1667, 0.6667, 0.2141], ["C", 0.3333, 0.0, 0.2141], ["C", 0.1667, 0.1667, 0.2141], ["C", 0.3333, 0.5, 0.2141], ["C", 0.5, 0.8333, 0.2141], ["C", 0.5, 0.3333, 0.2141], ["C", 0.6667, 0.6667, 0.2141], ["C", 0.8333, 0.0, 0.2141], ["C", 0.6667, 0.1667, 0.2141], ["C", 0.8333, 0.5, 0.2141], ["C", 0.0, 0.8333, 0.2141], ["C", 0.0, 0.3333, 0.2141], ["H", 0.1667, 0.6667, 0.2355], ["H", 0.3333, 0.0, 0.2355], ["H", 0.1667, 0.1667, 0.2355], ["H", 0.3333, 0.5, 0.2355], ["H", 0.5, 0.8333, 0.2355], ["H", 0.5, 0.3333, 0.2355], ["H", 0.6667, 0.6667, 0.2355], ["H", 0.8333, 0.0, 0.2355], ["H", 0.6667, 0.1667, 0.2355], ["H", 0.8333, 0.5, 0.2355], ["H", 0.0, 0.8333, 0.2355], ["H", 0.0, 0.3333, 0.2355], ["O", 0.0178, 0.5092, 0.9676], ["Zn", 0.7404, 0.1961, 0.829], ["O", 0.6832, 0.3611, 0.5805], ["Zn", 0.2446, 0.4528, 0.8112], ["O", 0.8272, 0.6692, 0.9673], ["Zn", 0.6212, 0.3453, 0.6567], ["N", 0.7834, 0.6322, 0.7325], ["O", 0.4463, 0.8206, 0.7682], ["Zn", 0.9733, 0.5578, 0.6541], ["Zn", 0.8744, 0.2004, 0.6578], ["O", 0.2577, 0.7534, 0.8241], ["Zn", 0.4962, 0.8358, 0.9516], ["O", 0.7404, 0.0382, 0.6368], ["Zn", 0.8568, 0.3425, 0.9502], ["N", 0.2022, 0.2489, 0.723], ["Zn", 0.5864, 0.212, 0.77], ["N", 0.9583, 0.7389, 0.8278], ["Zn", 0.0736, 0.7076, 0.8021], ["O", 0.9776, 0.8078, 0.9103], ["Zn", 0.7482, 0.451, 0.7095], ["O", 0.3079, 0.647, 0.7242], ["Zn", 0.4727, 0.6124, 0.7195], ["Zn", 0.8287, 0.0041, 0.9471], ["Zn", 0.2763, 0.8216, 0.9036], ["Zn", 0.5523, 0.6234, 0.8482], ["O", 0.7861, 0.5052, 0.6724], ["O", 0.7717, 0.9824, 0.9101], ["Zn", 0.2466, 0.3754, 0.7534], ["Zn", 0.893, 0.0861, 0.8817], ["Zn", 0.3465, 0.0832, 0.6423], ["Zn", 0.489, 0.1112, 0.7045], ["O", 0.8757, 0.3936, 0.8181], ["N", 0.4749, 0.6935, 0.8734], ["N", 0.8428, 0.8675, 0.673], ["O", 0.8411, 0.2066, 0.8618], ["O", 0.0026, 0.5068, 0.5804], ["Zn", 0.0314, 0.8566, 0.6045], ["Zn", 0.2733, 0.9143, 0.7617], ["O", 0.2935, 0.2753, 0.8214], ["Zn", 0.4749, 0.8582, 0.727], ["N", 0.5104, 0.9439, 0.6887], ["Zn", 0.8128, 0.5322, 0.834], ["Zn", 0.8153, 0.0046, 0.6012], ["O", 0.6592, 0.828, 0.5816], ["O", 0.4517, 0.8646, 0.9171], ["O", 0.4959, 0.0026, 0.5808], ["Zn", 0.6325, 0.4227, 0.8839], ["O", 0.6193, 0.3921, 0.7868], ["O", 0.3343, 0.1765, 0.9662], ["O", 0.4889, 0.5154, 0.6892], ["Zn", 0.9568, 0.6506, 0.8914], ["O", 0.1601, 0.8386, 0.9671], ["O", 0.4905, 0.4915, 0.5812], ["O", 0.4958, 0.501, 0.9676], ["Zn", 0.6595, 0.6678, 0.5979], ["N", 0.7447, 0.8412, 0.7853], ["O", 0.3306, 0.5351, 0.635], ["O", 0.2914, 0.0288, 0.8524], ["Zn", 0.1065, 0.002, 0.899], ["O", 0.2798, 0.0043, 0.9118], ["Zn", 0.594, 0.8572, 0.8946], ["Zn", 0.808, 0.7508, 0.7028], ["N", 0.588, 0.232, 0.8985], ["O", 0.1552, 0.0416, 0.6321], ["O", 0.9351, 0.4606, 0.7255], ["Zn", 0.5096, 0.319, 0.6018], ["Zn", 0.1597, 0.151, 0.5993], ["O", 0.2816, 0.4491, 0.9226], ["Zn", 0.489, 0.5511, 0.6531], ["O", 0.9666, 0.3838, 0.6372], ["O", 0.8551, 0.4798, 0.8719], ["Zn", 0.4249, 0.8978, 0.8056], ["Zn", 0.9869, 0.8193, 0.9484], ["Zn", 0.3343, 0.8404, 0.6003], ["O", 0.4898, 0.0086, 0.9668], ["Zn", 0.4551, 0.5663, 0.9028], ["O", 0.6198, 0.0167, 0.8157], ["O", 0.334, 0.6722, 0.9684], ["N", 0.8238, 0.1729, 0.5834], ["O", 0.95, 0.6814, 0.628], ["Zn", 0.6032, 0.4543, 0.7509], ["Zn", 0.3315, 0.5159, 0.5979], ["Zn", 0.1005, 0.3086, 0.9071], ["O", 0.637, 0.5654, 0.6303], ["O", 0.6645, 0.844, 0.9671], ["O", 0.6172, 0.4836, 0.8466], ["Zn", 0.9827, 0.3381, 0.5999], ["Zn", 0.7025, 0.938, 0.688], ["Zn", 0.4196, 0.1036, 0.8811], ["Zn", 0.9501, 0.3554, 0.784], ["N", 0.9822, 0.9905, 0.5852], ["O", 0.3957, 0.0608, 0.7874], ["Zn", 0.2406, 0.633, 0.7634], ["Zn", 0.1452, 0.829, 0.8478], ["O", 0.3521, 0.8924, 0.6375], ["O", 0.4217, 0.207, 0.6766], ["Zn", 0.7842, 0.2771, 0.8937], ["Zn", 0.9865, 0.4171, 0.8531], ["Zn", 0.3274, 0.1162, 0.8179], ["Zn", 0.3302, 0.7909, 0.6718], ["O", 0.4578, 0.5773, 0.8131], ["O", 0.1539, 0.7043, 0.8768], ["O", 0.4613, 0.521, 0.7544], ["Zn", 0.5597, 0.0218, 0.6487], ["O", 0.3005, 0.9757, 0.7252], ["O", 0.9867, 0.99, 0.9656], ["O", 0.6089, 0.5327, 0.9117], ["O", 0.3322, 0.6765, 0.5807], ["O", 0.0772, 0.2306, 0.6664], ["N", 0.6074, 0.2732, 0.7298], ["O", 0.1588, 0.332, 0.9685], ["O", 0.164, 0.3362, 0.5828], ["N", 0.0971, 0.1598, 0.8846], ["Zn", 0.0171, 0.0237, 0.6582], ["Zn", 0.3514, 0.3174, 0.6944], ["Zn", 0.7239, 0.0079, 0.7844], ["Zn", 0.1184, 0.557, 0.7105], ["O", 0.8262, 0.6721, 0.5796], ["Zn", 0.2319, 0.0962, 0.7264], ["Zn", 0.1806, 0.5075, 0.95], ["O", 0.8367, 0.1561, 0.6992], ["Zn", 0.5004, 0.4143, 0.8115], ["O", 0.337, 0.1838, 0.5813], ["Zn", 0.1955, 0.2612, 0.8538], ["Zn", 0.9524, 0.6408, 0.7462], ["N", 0.1188, 0.7223, 0.7661], ["O", 0.7749, 0.1922, 0.7682], ["Zn", 0.7837, 0.2439, 0.7289], ["Zn", 0.5274, 0.6941, 0.7816], ["Zn", 0.3175, 0.0015, 0.9494], ["Zn", 0.8563, 0.8029, 0.808], ["Zn", 0.5725, 0.2157, 0.9362], ["O", 0.6448, 0.8135, 0.7225], ["Zn", 0.326, 0.342, 0.9506], ["Zn", 0.664, 0.5155, 0.9475], ["O", 0.1759, 0.4436, 0.8482], ["Zn", 0.2979, 0.6622, 0.8557], ["N", 0.5528, 0.205, 0.629], ["Zn", 0.6581, 0.165, 0.6009], ["N", 0.1514, 0.435, 0.7779], ["O", 0.8347, 0.165, 0.9672], ["O", 0.9529, 0.3507, 0.9165], ["Zn", 0.8611, 0.5358, 0.5992], ["Zn", 0.7531, 0.7748, 0.7512], ["N", 0.6821, 0.3484, 0.9631], ["Zn", 0.0284, 0.2036, 0.7057], ["O", 0.1683, 0.8352, 0.5813], ["Zn", 0.1573, 0.4346, 0.6541], ["Zn", 0.809, 0.6997, 0.6511], ["O", 0.1535, 0.6056, 0.6731]]}, "structure_after_r2scan": {"lattice_angstrom": [[9.228, 5.328, 0.0], [-9.228, 5.328, 0.0], [0.0, 0.0, 49.981]], "sites_fractional": [["Si", 0.0026, 0.5011, 0.5479], ["Si", 0.167, 0.8332, 0.5483], ["Si", 0.9939, 0.9947, 0.5505], ["Si", 0.1644, 0.3303, 0.5487], ["Si", 0.3329, 0.6683, 0.5479], ["Si", 0.3342, 0.1668, 0.5483], ["Si", 0.4982, 0.4964, 0.5476], ["Si", 0.6635, 0.8324, 0.5486], ["Si", 0.4988, 0.0003, 0.548], ["Si", 0.6707, 0.3377, 0.5472], ["Si", 0.8336, 0.6678, 0.5469], ["Si", 0.8304, 0.166, 0.5495], ["C", 0.1672, 0.6674, 0.5354], ["C", 0.3325, 0.0003, 0.5357], ["C", 0.1642, 0.1638, 0.5369], ["C", 0.3316, 0.4985, 0.5363], ["C", 0.4993, 0.8336, 0.5356], ["C", 0.5008, 0.3327, 0.5355], ["C", 0.6643, 0.6654, 0.5358], ["C", 0.8311, 0.9991, 0.5365], ["C", 0.666, 0.1679, 0.5358], ["C", 0.8363, 0.5023, 0.5351], ["C", 0.0004, 0.834, 0.5359], ["C", 0.9996, 0.3321, 0.5362], ["Si", 0.1667, 0.6669, 0.4978], ["Si", 0.333, 0.0, 0.498], ["Si", 0.1655, 0.1655, 0.4985], ["Si", 0.3328, 0.4996, 0.498], ["Si", 0.5, 0.8336, 0.4979], ["Si", 0.5001, 0.3329, 0.4977], ["Si", 0.666, 0.6666, 0.4979], ["Si", 0.8331, 0.9999, 0.4985], ["Si", 0.6665, 0.1667, 0.498], ["Si", 0.8342, 0.5005, 0.4976], ["Si", 0.0004, 0.834, 0.4981], ["Si", 0.9999, 0.3327, 0.4982], ["C", 0.1667, 0.5, 0.4854], ["C", 0.3333, 0.8333, 0.4854], ["C", 0.1667, 1.0, 0.4854], ["C", 0.3333, 0.3333, 0.4854], ["C", 0.5, 0.6667, 0.4854], ["C", 0.5, 0.1667, 0.4854], ["C", 0.6667, 0.5, 0.4854], ["C", 0.8333, 0.8333, 0.4854], ["C", 0.6667, 1.0, 0.4854], ["C", 0.8333, 0.3333, 0.4854], ["C", 0.0, 0.6667, 0.4854], ["C", 0.0, 0.1667, 0.4854], ["Si", 0.1667, 0.5, 0.4475], ["Si", 0.3333, 0.8333, 0.4475], ["Si", 0.1667, 1.0, 0.4475], ["Si", 0.3333, 0.3333, 0.4475], ["Si", 0.5, 0.6667, 0.4475], ["Si", 0.5, 0.1667, 0.4475], ["Si", 0.6667, 0.5, 0.4475], ["Si", 0.8333, 0.8333, 0.4475], ["Si", 0.6667, 1.0, 0.4475], ["Si", 0.8333, 0.3333, 0.4475], ["Si", 0.0, 0.6667, 0.4475], ["Si", 0.0, 0.1667, 0.4475], ["C", 0.1667, 0.6667, 0.4349], ["C", 0.3333, 0.0, 0.4349], ["C", 0.1667, 0.1667, 0.4349], ["C", 0.3333, 0.5, 0.4349], ["C", 0.5, 0.8333, 0.4349], ["C", 0.5, 0.3333, 0.4349], ["C", 0.6667, 0.6667, 0.4349], ["C", 0.8333, 0.0, 0.4349], ["C", 0.6667, 0.1667, 0.4349], ["C", 0.8333, 0.5, 0.4349], ["C", 0.0, 0.8333, 0.4349], ["C", 0.0, 0.3333, 0.4349], ["Si", 0.1667, 0.6667, 0.3972], ["Si", 0.3333, 0.0, 0.3972], ["Si", 0.1667, 0.1667, 0.3972], ["Si", 0.3333, 0.5, 0.3972], ["Si", 0.5, 0.8333, 0.3972], ["Si", 0.5, 0.3333, 0.3972], ["Si", 0.6667, 0.6667, 0.3972], ["Si", 0.8333, 0.0, 0.3972], ["Si", 0.6667, 0.1667, 0.3972], ["Si", 0.8333, 0.5, 0.3972], ["Si", 0.0, 0.8333, 0.3972], ["Si", 0.0, 0.3333, 0.3972], ["C", 1.0, 0.5, 0.3847], ["C", 0.1667, 0.8333, 0.3847], ["C", 0.0, 0.0, 0.3847], ["C", 0.1667, 0.3333, 0.3847], ["C", 0.3333, 0.6667, 0.3847], ["C", 0.3333, 0.1667, 0.3847], ["C", 0.5, 0.5, 0.3847], ["C", 0.6667, 0.8333, 0.3847], ["C", 0.5, 1.0, 0.3847], ["C", 0.6667, 0.3333, 0.3847], ["C", 0.8333, 0.6667, 0.3847], ["C", 0.8333, 0.1667, 0.3847], ["Si", 1.0, 0.5, 0.3468], ["Si", 0.1667, 0.8333, 0.3468], ["Si", 0.0, 0.0, 0.3468], ["Si", 0.1667, 0.3333, 0.3468], ["Si", 0.3333, 0.6667, 0.3468], ["Si", 0.3333, 0.1667, 0.3468], ["Si", 0.5, 0.5, 0.3468], ["Si", 0.6667, 0.8333, 0.3468], ["Si", 0.5, 1.0, 0.3468], ["Si", 0.6667, 0.3333, 0.3468], ["Si", 0.8333, 0.6667, 0.3468], ["Si", 0.8333, 0.1667, 0.3468], ["C", 0.1667, 0.6667, 0.3342], ["C", 0.3333, 0.0, 0.3342], ["C", 0.1667, 0.1667, 0.3342], ["C", 0.3333, 0.5, 0.3342], ["C", 0.5, 0.8333, 0.3342], ["C", 0.5, 0.3333, 0.3342], ["C", 0.6667, 0.6667, 0.3342], ["C", 0.8333, 0.0, 0.3342], ["C", 0.6667, 0.1667, 0.3342], ["C", 0.8333, 0.5, 0.3342], ["C", 0.0, 0.8333, 0.3342], ["C", 0.0, 0.3333, 0.3342], ["H", 0.1667, 0.6667, 0.3128], ["H", 0.3333, 0.0, 0.3128], ["H", 0.1667, 0.1667, 0.3128], ["H", 0.3333, 0.5, 0.3128], ["H", 0.5, 0.8333, 0.3128], ["H", 0.5, 0.3333, 0.3128], ["H", 0.6667, 0.6667, 0.3128], ["H", 0.8333, 0.0, 0.3128], ["H", 0.6667, 0.1667, 0.3128], ["H", 0.8333, 0.5, 0.3128], ["H", 0.0, 0.8333, 0.3128], ["H", 0.0, 0.3333, 0.3128], ["Si", 0.0039, 0.5026, 0.0003], ["Si", 0.1647, 0.831, 0.0004], ["Si", 0.9998, 0.9973, 0.9991], ["Si", 0.1632, 0.3305, 0.001], ["Si", 0.3331, 0.6664, 0.0008], ["Si", 0.3342, 0.1688, 1.0], ["Si", 0.5002, 0.5008, 0.0002], ["Si", 0.6682, 0.8334, 0.0002], ["Si", 0.5002, 0.003, 0.9999], ["Si", 0.6704, 0.3337, 0.998], ["Si", 0.8314, 0.6648, 0.0002], ["Si", 0.8335, 0.164, 0.0001], ["C", 0.168, 0.6677, 0.0131], ["C", 0.3327, 0.0005, 0.0121], ["C", 0.1659, 0.1645, 0.0123], ["C", 0.3324, 0.4989, 0.0128], ["C", 0.5008, 0.8351, 0.0122], ["C", 0.5024, 0.3337, 0.0119], ["C", 0.6661, 0.6666, 0.0127], ["C", 0.8352, 0.9991, 0.0125], ["C", 0.6673, 0.1667, 0.012], ["C", 0.8347, 0.4997, 0.0121], ["C", 0.999, 0.8318, 0.0125], ["C", 0.9983, 0.3326, 0.0129], ["Si", 0.1666, 0.6667, 0.0506], ["Si", 0.3332, 0.0002, 0.0502], ["Si", 0.1663, 0.1659, 0.0502], ["Si", 0.3332, 0.4997, 0.0504], ["Si", 0.5002, 0.8339, 0.0502], ["Si", 0.5008, 0.3333, 0.0499], ["Si", 0.6665, 0.6666, 0.0504], ["Si", 0.8339, 0.9998, 0.0502], ["Si", 0.6667, 0.167, 0.05], ["Si", 0.8333, 0.4995, 0.05], ["Si", 0.9996, 0.833, 0.0502], ["Si", 0.9994, 0.3331, 0.0504], ["C", 0.1667, 0.5, 0.0629], ["C", 0.3333, 0.8333, 0.0629], ["C", 0.1667, 1.0, 0.0629], ["C", 0.3333, 0.3333, 0.0629], ["C", 0.5, 0.6667, 0.0629], ["C", 0.5, 0.1667, 0.0629], ["C", 0.6667, 0.5, 0.0629], ["C", 0.8333, 0.8333, 0.0629], ["C", 0.6667, 1.0, 0.0629], ["C", 0.8333, 0.3333, 0.0629], ["C", 0.0, 0.6667, 0.0629], ["C", 0.0, 0.1667, 0.0629], ["Si", 0.1667, 0.5, 0.1008], ["Si", 0.3333, 0.8333, 0.1008], ["Si", 0.1667, 1.0, 0.1008], ["Si", 0.3333, 0.3333, 0.1008], ["Si", 0.5, 0.6667, 0.1008], ["Si", 0.5, 0.1667, 0.1008], ["Si", 0.6667, 0.5, 0.1008], ["Si", 0.8333, 0.8333, 0.1008], ["Si", 0.6667, 1.0, 0.1008], ["Si", 0.8333, 0.3333, 0.1008], ["Si", 0.0, 0.6667, 0.1008], ["Si", 0.0, 0.1667, 0.1008], ["C", 0.1667, 0.6667, 0.1134], ["C", 0.3333, 0.0, 0.1134], ["C", 0.1667, 0.1667, 0.1134], ["C", 0.3333, 0.5, 0.1134], ["C", 0.5, 0.8333, 0.1134], ["C", 0.5, 0.3333, 0.1134], ["C", 0.6667, 0.6667, 0.1134], ["C", 0.8333, 0.0, 0.1134], ["C", 0.6667, 0.1667, 0.1134], ["C", 0.8333, 0.5, 0.1134], ["C", 0.0, 0.8333, 0.1134], ["C", 0.0, 0.3333, 0.1134], ["Si", 0.1667, 0.6667, 0.1511], ["Si", 0.3333, 0.0, 0.1511], ["Si", 0.1667, 0.1667, 0.1511], ["Si", 0.3333, 0.5, 0.1511], ["Si", 0.5, 0.8333, 0.1511], ["Si", 0.5, 0.3333, 0.1511], ["Si", 0.6667, 0.6667, 0.1511], ["Si", 0.8333, 0.0, 0.1511], ["Si", 0.6667, 0.1667, 0.1511], ["Si", 0.8333, 0.5, 0.1511], ["Si", 0.0, 0.8333, 0.1511], ["Si", 0.0, 0.3333, 0.1511], ["C", 1.0, 0.5, 0.1636], ["C", 0.1667, 0.8333, 0.1636], ["C", 0.0, 0.0, 0.1636], ["C", 0.1667, 0.3333, 0.1636], ["C", 0.3333, 0.6667, 0.1636], ["C", 0.3333, 0.1667, 0.1636], ["C", 0.5, 0.5, 0.1636], ["C", 0.6667, 0.8333, 0.1636], ["C", 0.5, 1.0, 0.1636], ["C", 0.6667, 0.3333, 0.1636], ["C", 0.8333, 0.6667, 0.1636], ["C", 0.8333, 0.1667, 0.1636], ["Si", 1.0, 0.5, 0.2015], ["Si", 0.1667, 0.8333, 0.2015], ["Si", 0.0, 0.0, 0.2015], ["Si", 0.1667, 0.3333, 0.2015], ["Si", 0.3333, 0.6667, 0.2015], ["Si", 0.3333, 0.1667, 0.2015], ["Si", 0.5, 0.5, 0.2015], ["Si", 0.6667, 0.8333, 0.2015], ["Si", 0.5, 1.0, 0.2015], ["Si", 0.6667, 0.3333, 0.2015], ["Si", 0.8333, 0.6667, 0.2015], ["Si", 0.8333, 0.1667, 0.2015], ["C", 0.1667, 0.6667, 0.2141], ["C", 0.3333, 0.0, 0.2141], ["C", 0.1667, 0.1667, 0.2141], ["C", 0.3333, 0.5, 0.2141], ["C", 0.5, 0.8333, 0.2141], ["C", 0.5, 0.3333, 0.2141], ["C", 0.6667, 0.6667, 0.2141], ["C", 0.8333, 0.0, 0.2141], ["C", 0.6667, 0.1667, 0.2141], ["C", 0.8333, 0.5, 0.2141], ["C", 0.0, 0.8333, 0.2141], ["C", 0.0, 0.3333, 0.2141], ["H", 0.1667, 0.6667, 0.2355], ["H", 0.3333, 0.0, 0.2355], ["H", 0.1667, 0.1667, 0.2355], ["H", 0.3333, 0.5, 0.2355], ["H", 0.5, 0.8333, 0.2355], ["H", 0.5, 0.3333, 0.2355], ["H", 0.6667, 0.6667, 0.2355], ["H", 0.8333, 0.0, 0.2355], ["H", 0.6667, 0.1667, 0.2355], ["H", 0.8333, 0.5, 0.2355], ["H", 0.0, 0.8333, 0.2355], ["H", 0.0, 0.3333, 0.2355], ["O", 0.0203, 0.5079, 0.9674], ["Zn", 0.7592, 0.1693, 0.8297], ["O", 0.6833, 0.3551, 0.5805], ["Zn", 0.2652, 0.4222, 0.8122], ["O", 0.8252, 0.6632, 0.9675], ["Zn", 0.6201, 0.3186, 0.6588], ["N", 0.8026, 0.6024, 0.7319], ["O", 0.4631, 0.789, 0.7682], ["Zn", 0.9829, 0.537, 0.653], ["Zn", 0.8912, 0.1815, 0.6596], ["O", 0.2759, 0.7269, 0.8244], ["Zn", 0.5012, 0.8289, 0.9521], ["O", 0.7563, 0.0178, 0.639], ["Zn", 0.8632, 0.3395, 0.9507], ["N", 0.2067, 0.2035, 0.7248], ["Zn", 0.6043, 0.1773, 0.7703], ["N", 0.9799, 0.7155, 0.8282], ["Zn", 0.0912, 0.6757, 0.8027], ["O", 0.9913, 0.7843, 0.9108], ["Zn", 0.7661, 0.4215, 0.7091], ["O", 0.3228, 0.6101, 0.7245], ["Zn", 0.4859, 0.5708, 0.7185], ["Zn", 0.8356, 0.9998, 0.9481], ["Zn", 0.2969, 0.8057, 0.9046], ["Zn", 0.5709, 0.5965, 0.849], ["O", 0.7932, 0.4804, 0.6721], ["O", 0.7925, 0.9668, 0.9104], ["Zn", 0.2617, 0.3376, 0.754], ["Zn", 0.9151, 0.0668, 0.882], ["Zn", 0.3527, 0.0623, 0.6417], ["Zn", 0.5043, 0.0802, 0.7041], ["O", 0.8946, 0.3673, 0.8187], ["N", 0.4977, 0.6773, 0.8726], ["N", 0.8607, 0.8477, 0.674], ["O", 0.8575, 0.1842, 0.8627], ["O", 0.0036, 0.4998, 0.5809], ["Zn", 0.0275, 0.842, 0.6032], ["Zn", 0.2952, 0.8769, 0.7623], ["O", 0.3144, 0.248, 0.8228], ["Zn", 0.4876, 0.8202, 0.7257], ["N", 0.5253, 0.9137, 0.6879], ["Zn", 0.8351, 0.51, 0.8361], ["Zn", 0.8209, 0.0006, 0.601], ["O", 0.6598, 0.8251, 0.5818], ["O", 0.4766, 0.8517, 0.916], ["O", 0.496, 0.9993, 0.5806], ["Zn", 0.6439, 0.3989, 0.8858], ["O", 0.6317, 0.3561, 0.7864], ["O", 0.3349, 0.1716, 0.9664], ["O", 0.4709, 0.4659, 0.6872], ["Zn", 0.9785, 0.6279, 0.8928], ["O", 0.1598, 0.831, 0.9674], ["O", 0.4939, 0.4878, 0.5813], ["O", 0.5002, 0.4997, 0.9675], ["Zn", 0.6621, 0.665, 0.5974], ["N", 0.7611, 0.8083, 0.7847], ["O", 0.3399, 0.5218, 0.635], ["O", 0.3164, 0.0063, 0.8527], ["Zn", 0.1186, 0.9789, 0.8999], ["O", 0.2939, 0.9845, 0.9121], ["Zn", 0.6179, 0.8389, 0.8943], ["Zn", 0.8332, 0.7273, 0.7028], ["N", 0.6052, 0.2125, 0.9008], ["O", 0.1642, 0.0282, 0.6314], ["O", 0.9526, 0.43, 0.7246], ["Zn", 0.5117, 0.3124, 0.6019], ["Zn", 0.1633, 0.1403, 0.5989], ["O", 0.2895, 0.443, 0.9226], ["Zn", 0.4989, 0.5319, 0.6524], ["O", 0.9802, 0.3603, 0.6387], ["O", 0.8791, 0.4586, 0.8726], ["Zn", 0.4461, 0.8676, 0.8065], ["Zn", 0.9861, 0.8087, 0.9489], ["Zn", 0.3367, 0.8339, 0.5995], ["O", 0.4923, 0.0049, 0.9661], ["Zn", 0.4649, 0.5514, 0.9033], ["O", 0.6421, 0.9907, 0.8155], ["O", 0.3337, 0.6691, 0.968], ["N", 0.8245, 0.1673, 0.5838], ["O", 0.9594, 0.6643, 0.6278], ["Zn", 0.6137, 0.4132, 0.75], ["Zn", 0.3334, 0.51, 0.5976], ["Zn", 0.1114, 0.2912, 0.9084], ["O", 0.6501, 0.5636, 0.6295], ["O", 0.6696, 0.8403, 0.9673], ["O", 0.6367, 0.4577, 0.8473], ["Zn", 0.9878, 0.3305, 0.5998], ["Zn", 0.7126, 0.9059, 0.6866], ["Zn", 0.4396, 0.0842, 0.8823], ["Zn", 0.9688, 0.3262, 0.7851], ["N", 0.9844, 0.9838, 0.5854], ["O", 0.414, 0.0283, 0.7879], ["Zn", 0.2567, 0.5958, 0.7636], ["Zn", 0.1672, 0.8068, 0.8485], ["O", 0.3666, 0.877, 0.6373], ["O", 0.4192, 0.166, 0.678], ["Zn", 0.7999, 0.257, 0.8947], ["Zn", 0.007, 0.3924, 0.8538], ["Zn", 0.3489, 0.0899, 0.8178], ["Zn", 0.3442, 0.7681, 0.6705], ["O", 0.4787, 0.5483, 0.8132], ["O", 0.1757, 0.6847, 0.8778], ["O", 0.4781, 0.4863, 0.7539], ["Zn", 0.5732, 0.0042, 0.6473], ["O", 0.3213, 0.9402, 0.7259], ["O", 0.993, 0.9851, 0.9658], ["O", 0.6177, 0.5153, 0.9114], ["O", 0.333, 0.6697, 0.5807], ["O", 0.1101, 0.2172, 0.6696], ["N", 0.6257, 0.2422, 0.7298], ["O", 0.1596, 0.3267, 0.9684], ["O", 0.1659, 0.3298, 0.5829], ["N", 0.1191, 0.1443, 0.8865], ["Zn", 0.0327, 0.0035, 0.6586], ["Zn", 0.3217, 0.268, 0.69], ["Zn", 0.7416, 0.9761, 0.784], ["Zn", 0.1368, 0.532, 0.71], ["O", 0.8311, 0.6692, 0.5799], ["Zn", 0.2519, 0.0611, 0.7271], ["Zn", 0.1823, 0.5009, 0.9499], ["O", 0.8491, 0.1252, 0.6992], ["Zn", 0.5236, 0.3879, 0.8121], ["O", 0.3409, 0.1802, 0.5813], ["Zn", 0.2215, 0.2383, 0.8556], ["Zn", 0.9709, 0.6102, 0.746], ["N", 0.1357, 0.6857, 0.7665], ["O", 0.7954, 0.1623, 0.7683], ["Zn", 0.8023, 0.2158, 0.7294], ["Zn", 0.5426, 0.6602, 0.7811], ["Zn", 0.3121, 0.9956, 0.9503], ["Zn", 0.8758, 0.7748, 0.8077], ["Zn", 0.5819, 0.1844, 0.9391], ["O", 0.6545, 0.7736, 0.7214], ["Zn", 0.3306, 0.3387, 0.9515], ["Zn", 0.6655, 0.5011, 0.9482], ["O", 0.1968, 0.4193, 0.849], ["Zn", 0.3162, 0.6388, 0.8566], ["N", 0.5561, 0.1947, 0.6289], ["Zn", 0.659, 0.1615, 0.6], ["N", 0.1698, 0.4005, 0.7788], ["O", 0.8337, 0.1586, 0.9673], ["O", 0.969, 0.3412, 0.9178], ["Zn", 0.8572, 0.5247, 0.5986], ["Zn", 0.7665, 0.7412, 0.7505], ["N", 0.6853, 0.3401, 0.9633], ["Zn", 0.0333, 0.1624, 0.7083], ["O", 0.1715, 0.8312, 0.581], ["Zn", 0.1713, 0.4157, 0.6551], ["Zn", 0.8205, 0.682, 0.6508], ["O", 0.1634, 0.5893, 0.6731]]}, "definitions": "The barrier for holes is the channel's valence edge less the insulator's, and that for electrons is the insulator's conduction edge less the channel's. By our own rule, the glass's valence edge passes over one filled level for every 20 anions, which in oxides usually puts it 0.2 to 0.7 eV under the highest, and with nitrogen can put it further. Its conduction edge passes over up to as many empty levels that are spread over fewer than ten atoms.", "run_times": ["r²SCAN and HSE06 on the channel's crystal (8 atoms): 8 s on 16 vCPUs (Intel Xeon).", "melt, quench and vibrations of the glass with PET-MAD, 6 runs (147 atoms): 2,649 to 4,424 s each on 4 vCPUs (AMD EPYC).", "r²SCAN relaxation of the glass in the DFT code, with no result: 371 s on 16 vCPUs (AMD EPYC).", "r²SCAN relaxation of the glass in the DFT code, 5 runs (147 atoms): 238 to 810 s each on 16 vCPUs (AMD EPYC, Intel Xeon).", "levels of the glass in the DFT code, once with HSE06 and twice with dielectric-dependent PBE0, 5 runs (147 atoms): 733 to 990 s each on 16 vCPUs (AMD EPYC).", "melt and quench of the insulator on the channel with PET-MAD, 10 runs (318 atoms): 708 to 2,526 s each on 16 vCPUs (AMD EPYC, Intel Xeon).", "r²SCAN relaxation of the stack in the DFT code, 10 runs (414 atoms): 269 to 983 s each on 16 vCPUs (AMD EPYC, Intel Xeon)."]}